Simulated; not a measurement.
{"formula": "CaHfSi2O7", "space_group": "C2", "property": "band gap", "method": {"name": "HSE06, without phonons or spin–orbit coupling, but for the values that name the coupling", "program": "dft"}, "notes": ["The change that spin–orbit coupling makes to the gap is from HSE06 made self-consistent with it.", "Coordinates of k are in the reciprocal axes of the conventional cell."], "values": {"band_gap_eV": 6.95, "gap_type": "direct", "valence_top_at": "Γ", "conduction_bottom_at": "Γ", "least_direct_gap_eV": 6.95, "band_gap_with_spin_orbit_eV": 6.95, "least_direct_gap_with_spin_orbit_eV": 6.95}, "structure": {"cell": {"a": 6.847, "b": 8.626, "c": 4.679, "beta": 101.55}, "sites": [["Ca", "2a", 0, 0, 0], ["Hf", "2a", 0, 0.6081, 0], ["Si", "4c", 0.2127, 0.2841, 0.4188], ["O", "2b", 0, 0.2288, 0.5], ["O", "4c", 0.1249, 0.7915, 0.2793], ["O", "4c", 0.1874, 0.4464, 0.2377], ["O", "4c", 0.2336, 0.6452, 0.7883]], "relaxed_in": "r²SCAN", "starting_structure": "a calculated one from the Open Quantum Materials Database"}, "ground_state": {"method": "r²SCAN", "program": "dft", "energy_above_hull_meV_per_atom": 1, "band_gap_eV": 5.8, "band_gap_with_spin_orbit_eV": 5.8, "magnetic_order": "none"}, "notes_on_the_results": {"notes": ["The valence bands are as high at the zone-boundary point k = (0, 0, 0.5), to within 0.01 eV."], "on_the_method": {"known_error": "In our tests on 19 crystals other than halides to which it gave over 6 eV, HSE06 missed the measured gap, mostly an edge of absorption, by 0.65 eV on average, and was usually too narrow."}}, "run_times": {"this_property": ["HSE06 single point with band energies, 2 runs (11 atoms): 8 s (24 k-points, bands at 1 k-point) and 19 s (48 k-points, bands at 4 k-points) on 16 vCPUs.", "HSE06+SOC single point with band energies (11 atoms, 24 k-points, bands at 1 k-point): 53 s on 16 vCPUs (AMD EPYC).", "Together these used 21 vCPU-minutes."]}}